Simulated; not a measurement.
{"formula": "MnCo4Zn2", "space_group": "Cmmm", "property": "optical response and colour of a metal", "method": {"name": "r²SCAN", "program": "dft", "known_error": "In our tests on 21 metals, its reflectance near 633 nm missed the measured one by 4 percentage points in the median, but by 19 to 28 in copper, TiN and AuAl₂, and in an earlier test by 38 in VN."}, "notes": ["The spectrum is that of independent particles, without local fields or spin–orbit coupling. The free electrons' damping isn't calculated, but taken as 0.1 eV. The transitions between bands are smeared by 0.1 eV, and their lifetimes, which would smooth peaks and dips, are left out.", "A reflectance is a flat surface's at normal incidence, and the colour is that of its mirror reflection in daylight. They and ε are means over polarisations. The film is free-standing and has that mean ε, and the sunlight is AM1.5G. The sphere is far smaller than the wavelength, and a value for a range is a mean over photon energy.", "These are the figures of the magnetic order that is given, and can change much with that order. The plasma energy and colour can be far off if the moments are false.", "The lowest plasmon is taken as the first energy at which ε₁ rises through zero with an ε₂ under 2, or under 5 if that zero is sharp. The strongest peak of energy loss can lie far higher. Over 8 eV ε₁ often grazes zero, so the plasmon can be many eV wide, and another zero could have counted. Its energy hasn't been tested against measurement.", "The remaining notes are on the crystal's structure and ground state.", "r²SCAN puts the magnetic metals Cr, Fe and Co too low in energy beside many of their compounds, so one that has been made can seem unstable, most of all where that element is among its competing phases.", "r²SCAN can give a metal moments that are too large, or that the real one lacks, and can choose the wrong order."], "structure": {"cell": {"a": 2.801, "b": 21.91, "c": 2.844}, "sites": [["Mn", "2a", 0, 0, 0], ["Co", "4i", 0, 0.1283, 0], ["Co", "4j", 0, 0.4301, 0.5], ["Zn", "4j", 0, 0.3001, 0.5]], "relaxed_in": "r²SCAN", "starting_structure": "a calculated one from the Alexandria database"}, "values": {"unscreened_plasma_energy_of_free_electrons_eV": 5.69, "polarisation_of_plasmon_and_onset": "none, as they are those of the mean ε", "lowest_plasmon_eV": 14.43, "interband_onset_eV": null, "reflectance_percent": {"450 nm": 53, "550 nm": 59, "633 nm": 62, "650 nm": 62}, "permittivity_at_633_nm": {"ε1": -7.1, "ε2": 22}, "interband_ε2": {"0.5 eV": 70, "0.75 eV": 41, "1 eV": 31, "1.25 eV": 26, "1.5 eV": 22, "2 eV": 20, "3 eV": 15, "5 eV": 7.0}, "plasmonic_quality_−ε1/ε2_at_633_nm": 0.33, "colour_CIELAB": {"L*": 82, "a*": 0, "b*": 6, "C*": 6}, "sunlight_absorbed_by_an_opaque_piece_percent": 35, "daylight_through_a_10_nm_film_percent": 24, "width_of_hyperbolic_range_eV": 0.0, "absorption_of_a_small_sphere_in_water_um2_per_um3": {"400 to 700 nm": 16, "700 to 1350 nm": 4.9}, "mean_interband_ε2_from_800_to_2500_nm": 35}, "ground_state": {"method": "r²SCAN", "program": "dft", "energy_above_hull_meV_per_atom": 86, "magnetic_order": "ferromagnetic"}, "notes_on_the_results": {"notes": ["With the transitions between bands, the lowest plasmon lies at 14.43 eV, where the mean ε₁ rises through zero and ε₂, with the free electrons' part, is 1.3.", "The mean ε₂ of the transitions between bands is already over 1 at 0.3 eV, the lowest energy that is looked at, so no onset is given. A clear window, in which it stays under 1 just above the plasmon, is looked for only where the plasmon lies under 5 eV.", "At 633 nm, depending on the polarisation, it reflects 62% along a, 58% along b and 66% along c, a contrast of 8 points.", "The absorption of a small sphere of it in water has no strong, clear peak between 0.5 and 5 eV, but rises to 74 μm² per μm³ by 5 eV. The sphere's plasmon needs ε₁ near −3.5 and a small ε₂.", "From 1.40 eV to 1.69 eV, ε₁ is negative for one polarisation and positive for another. But to count as hyperbolic it has to be larger in size than ε₂ in both, and no such range is 0.05 eV wide. Within that stretch it comes nearest at 1.56 eV, where ε is −13 + 22i along a, 4.1 + 25i along b and −9.8 + 22i along c."]}, "run_times": {"this_property": ["r²SCAN single point with independent-particle optics (7 atoms, 1,120 k-points, 560-point k-mesh for the optics, 116 bands, k·p interpolation between the k-points, spin-polarised): 80 s on 16 vCPUs (AMD EPYC)."]}}